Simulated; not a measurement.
{"formula": "Ag5SbO5", "space_group": "C2/m", "property": "refractive index and optical absorption", "method": {"name": "r²SCAN by independent particles, moved to HSE06's gap, without excitons, local fields, phonons or spin–orbit coupling", "program": "dft", "known_error": "In our tests on 54 crystals with direct gaps over 1.2 eV, it missed the refractive index measured below the gap by 3% on average, while Abbe numbers were about a quarter too high, and absorption near the edge was often only half the measured."}, "notes": ["The onsets share the error of HSE06's gap. In our tests on 80 compounds of Cu or Ag, HSE06 missed the measured gap by 0.35 eV on average, and was usually too narrow.", "The remaining notes are on the crystal's structure and ground state.", "r²SCAN puts Cu's and Ag's filled d levels too high, so such a compound's gap is typically 0.8 to 1.5 eV too narrow, and can close."], "caution": "Some of these results are doubtful; see the notes after them.", "structure": {"cell": {"a": 12.158, "b": 4.033, "c": 6.967, "beta": 112.46}, "sites": [["Ag", "2a", 0, 0, 0], ["Ag", "4i", 0.3118, 0, 0.6699], ["Ag", "4i", 0.3521, 0, 0.0968], ["Sb", "2c", 0, 0, 0.5], ["O", "2d", 0, 0.5, 0.5], ["O", "4i", 0.0972, 0, 0.3242], ["O", "4i", 0.1479, 0, 0.755]], "relaxed_in": "r²SCAN", "starting_structure": "a calculated one from the Alexandria database"}, "values": {"refractive_index_at_long_wavelengths": 2.64, "electronic_permittivity": 6.97, "refractive_index_at_589_nm": 2.59, "refractive_index_at_589_nm_by_polarisation": {"along b": 2.42, "at 28° from c": 2.56, "at 51° from a": 2.78}, "birefringence_at_long_wavelengths": 0.072, "birefringence_at_589_nm": 0.357, "abbe_number": null, "onset_of_direct_absorption_at_1_per_μm_eV": 1.17, "onset_above_band_gap_eV": 0.23, "onset_of_direct_absorption_at_10_per_μm_eV": 2.11, "direct_absorption_at_589_nm_per_μm": 10, "efficiency_of_an_ideal_solar_cell_0.5_μm_thick_by_direct_absorption_percent": 24.7}, "ground_state": {"method": "r²SCAN", "program": "dft", "energy_above_hull_meV_per_atom": 41, "magnetic_order": "none"}, "notes_on_the_results": {"notes": ["Every transition is moved up by 0.72 eV, which makes the least direct gap 1.15 eV, as in HSE06. The band gap in HSE06 is 0.93 eV, and without phonons nothing is absorbed between the two.", "The transition across r²SCAN's least direct gap, at Γ, is forbidden or nearly so: its Kane energy 2|p|²/m is under 0.01 eV. No transition at that point up to 3.0 eV higher has a mean Kane energy of 1 eV.", "Some polarisation reaches 1 per μm at 1.15 eV, and at 1.26 eV all of them do, a spread of 0.12 eV. The first polarisation lies along b and the last at 54° from a, 90° apart.", "Up to 8 eV, the mean ε₂, smoothed by 0.1 eV, has peaks of 3.3 at 1.4 eV, 4.2 at 3.0 eV, 4.4 at 3.5 eV and 4.2 at 5.6 eV.", "Light of 589 nm lies above the direct gap, so the index there is the real part of a complex one, which we haven't tested and which can change fast with the wavelength. The mean index rises by 0.0589 from 656 to 486 nm, for an Abbe number of 27.0, which doesn't count, since the crystal absorbs at or near those wavelengths.", "Sunlight (AM1.5G) offers 51.6 mA/cm² above the band gap of 0.93 eV, of which a film 500 nm thick on a mirror, with no reflection at its front, absorbs 41.8 by direct transitions. With only the radiative loss of a perfect absorber with that gap, a film's efficiency would be 24.7%. That is as uncertain as the absorption near the edge.", "The shift exceeds the gap that it corrects, so the strength of the absorption near the edge is uncertain. If p, d or f levels of Sb form a band edge, spin–orbit coupling mixes them, which can brighten a weak or forbidden transition, though not one that parity forbids, and can shrink the spread between polarisations.", "Spin–orbit coupling, which is left out, narrows the least direct gap by 0.09 eV, and may move the onsets by as much."]}, "run_times": {"this_property": ["HSE06 single point with band energies (11 atoms, 108 k-points, bands at 5 k-points): 30 s on 16 vCPUs (AMD EPYC).", "HSE06 single point (11 atoms, 108 k-points): 24 s on 16 vCPUs (AMD EPYC).", "r²SCAN single point with independent-particle optics (11 atoms, 200 k-points, 100-point k-mesh for the optics, 105 bands, k·p interpolation between the k-points): 52 s on 4 vCPUs (AMD EPYC).", "r²SCAN single point with independent-particle optics (11 atoms, 200 k-points, 1 k-point for the optics, 14 empty bands): 26 s on 4 vCPUs (AMD EPYC).", "Together these used 20 vCPU-minutes."]}}